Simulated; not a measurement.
{"material": "amorphous Al₅₂Hf₂₄Zr₁₆Ti₈ oxide", "nominal_atomic_percent": {"Al": 18.98, "Hf": 8.76, "O": 63.5, "Ti": 2.92, "Zr": 5.84}, "how_its_cells_were_made": "The learned potential PET-MAD-S 1.6 cooled 6 melts of about 102 atoms (starting temperature 3500 to 4500 K) at 77 to 98 K/ps, with its pressure corrected to DFT's, to 45% of their starting temperature, and then to 300 K in a few ps. VASP, in r²SCAN+rVV10 without spin, then relaxed each glass's atoms and volume at 0 K. Springs kept the hot anions from pairing. So fast a quench leaves more disorder than a real glass has, and the composition may really crystallise or unmix.", "cell": "Number 4 of 6. One cell's values scatter about the glass's.", "atoms_in_the_cell": {"Al": 20, "Hf": 9, "O": 66, "Ti": 3, "Zr": 6}, "structure": {"method": "A learned potential's quench, last relaxed in r²SCAN+rVV10 by our DFT code.", "cubic_cell_side_angstrom": 10.688, "positions_angstrom": {"Al": [[6.73, 9.2, 3.79], [10.17, 8.21, 7.98], [4.49, 1.45, 5.22], [4.62, 9.02, 5.58], [7.29, 6.17, 9.02], [3.42, 5.6, 3.8], [1.25, 7.59, 3.1], [4.23, 8.24, 2.38], [5.69, 5.41, 6.3], [6.71, 0.34, 6.5], [10.22, 4.78, 3.84], [7.34, 4.34, 3.71], [2.47, 10.59, 4.01], [0.41, 0.34, 6.45], [10.4, 10.26, 3.99], [5.81, 8.22, 8.07], [4.21, 9.57, 10.12], [1.18, 5.95, 8.83], [1.77, 3.11, 4.58], [9.08, 2.22, 5.5]], "Hf": [[6.75, 2.76, 7.82], [7.15, 1.26, 2.96], [1.92, 9.97, 1.26], [6.79, 1.27, 10.5], [1.47, 4.36, 1.42], [4.21, 4.15, 9.2], [9.44, 4.07, 9.8], [7.32, 8.88, 0.49], [5.27, 5.7, 1.17]], "O": [[7.39, 0.65, 8.17], [5.8, 10.19, 10.49], [8.81, 7.76, 1.54], [7.47, 2.12, 6.12], [0.96, 7.25, 7.63], [2.84, 4.09, 3.13], [6.88, 9.96, 2.23], [8.73, 5.89, 10.25], [1.13, 1.94, 5.81], [1.18, 10.06, 5.19], [7.75, 7.91, 4.29], [10.24, 3.69, 0.97], [9.18, 0.36, 2.88], [10.44, 8.48, 3.64], [2.8, 5.49, 8.32], [0.48, 3.32, 3.28], [0.45, 5.93, 2.53], [8.22, 2.77, 3.81], [0.96, 0.32, 2.85], [2.9, 0.11, 10.23], [0.36, 0.47, 0.22], [5.69, 1.79, 1.44], [9.85, 3.87, 5.46], [8.39, 10.45, 10.39], [2.06, 6.6, 4.38], [5.85, 7.62, 1.41], [0.86, 5.68, 10.52], [3.42, 0.36, 2.34], [3.56, 8.79, 0.85], [5.25, 1.42, 6.77], [5.23, 4.12, 7.41], [4.32, 8.52, 8.82], [7.16, 5.01, 5.38], [8.67, 5.31, 3.07], [5.48, 2.51, 9.48], [5.86, 5.38, 9.95], [10.05, 9.9, 7.59], [9.76, 2.05, 7.29], [1.18, 0.82, 8.12], [2.99, 1.87, 4.26], [8.18, 2.52, 9.49], [9.68, 0.56, 5.29], [3.76, 6.51, 2.36], [3.87, 10.49, 5.13], [10.25, 8.12, 9.75], [10.59, 4.83, 8.13], [5.13, 8.51, 3.93], [6.2, 6.6, 7.47], [7.03, 7.93, 9.41], [8.89, 7.13, 7.53], [4.31, 5.55, 5.27], [9.99, 6.28, 4.93], [2.03, 2.44, 1.01], [3.62, 4.53, 0.49], [7.89, 4.59, 8.13], [5.42, 2.12, 3.88], [6.01, 4.6, 2.59], [2.55, 8.89, 3.13], [2.61, 2.89, 8.83], [6.01, 9.33, 6.68], [1.88, 4.32, 5.91], [3.65, 7.88, 6.37], [8.2, 1.88, 1.24], [0.9, 8.17, 1.33], [6.88, 10.68, 4.71], [0.12, 2.55, 9.47]], "Ti": [[9.07, 7.2, 3.44], [10.24, 7.12, 0.48], [1.76, 1.49, 9.77]], "Zr": [[3.95, 2.25, 2.32], [8.95, 5.47, 6.5], [0.94, 3.05, 7.42], [2.46, 6.43, 6.36], [9.5, 0.75, 8.92], [10.22, 1.68, 1.79]]}}, "density": {"method": "The volume that VASP's r²SCAN+rVV10 gave after the learned potential's quench.", "known_error": "It was 4% from the measured density (root mean square) in 45 oxide glasses and dense films.", "g_per_cm3": 5.29}, "thermal_conductivity": {"method": "Calculated by the harmonic theory of Allen and Feldman, in r²SCAN+rVV10 without spin, by our plane-wave PAW DFT code. That relaxed the cell's atoms again at its volume, to 0.003 eV/Å, and found its force constants by perturbation theory, at 500 eV and Γ. They were interpolated to 4×4×4 wavevectors, with the long-ranged forces of the Born charges. A mode's diffusivity sums its couplings to the others by the heat flux, and we gave that sum's delta function a Gaussian's standard deviation of 1.3 meV, which is four spacings of the lower half of the modes. The modes have Bose–Einstein statistics, and the structure is frozen at every temperature. Anharmonicity, the long free paths of sound waves, any electrons' heat and a film's interfaces are left out.", "known_error": "It usually reads low, and it failed its check on films. For about 55 bulk oxide glasses at room temperature, it gave a median 0.8 of the measured value, and 0.65 to 1.1 for eight in ten. About a quarter of those were measured as diffusivities, which we multiplied by our own heat capacities. For 19 oxide and nitride films the median was 0.8 too, but that range was 0.5 to 1.6, and it predicted the changes between one laboratory's films no better than assuming none. In–Zn and In–Ga–Zn oxides read 0.45 to 0.75, and no oxide of Hf or Zr could be checked. Other temperatures are nearly unchecked, and the cold values can be much lower still, as Si₃N₄'s was at 100 K.", "at_300_k_w_per_m_k": 1.0, "along_x_y_and_z_at_300_k_w_per_m_k": [0.969, 1.0, 1.04], "by_temperature_w_per_m_k": {"100 K": 0.416, "150 K": 0.627, "200 K": 0.792, "250 K": 0.914, "300 K": 1.0, "400 K": 1.12, "500 K": 1.18, "600 K": 1.22}}, "dielectric_response": {"method": "Perturbation theory in r²SCAN+rVV10 by our DFT code, on a shifted 2×2×2 mesh, with the ions' part from the harmonic modes at Γ. One soft mode can dominate that part in a cell.", "known_error": "These weren't themselves checked against measurements. In 356 oxide cells both constants were a median 2% above those of a method in VASP, whose static constant erred by about 25% against measured oxides. That one was 1.6 to 1.8 times too high for five of nine films with much La or Zr, and only 0.4 to 0.6 of the four highest measured constants, those of Nb₂O₅, SrTa₂O₆, LaLuO₃ and a bismuth borate.", "electronic_dielectric_constant": 3.69, "static_dielectric_constant": 14.9, "mean_born_charges_e": {"Al": 2.97, "Hf": 4.79, "O": -2.19, "Ti": 4.48, "Zr": 4.73}}, "run_times": ["r²SCAN+rVV10 relaxation, perturbation theory with a field and Allen–Feldman sums in our DFT code (104 atoms): 571 s on 16 vCPUs (AMD EPYC)."]}